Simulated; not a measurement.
{"formula": "Ir4SnSi3", "space_group": "Pm", "property": "Mössbauer parameters", "of": {"nucleus": "119Sn"}, "method": {"name": "r²SCAN", "program": "dft", "known_error": "In our tests its isomer shifts missed 27 measured ones by 0.12 mm/s on average, and its splittings were typically a quarter off, and too large for tin(II)."}, "notes": ["The parameters are for atoms at rest. Velocities are for the γ ray of 23.87 keV. The splitting has the sign of eQVzz, for the excited level's tabulated quadrupole moment Q of −132 mb (Stone, IAEA, INDC(NDS)-0833, 2021).", "The isomer shift is against CaSnO₃ or SnO₂, from the density at the nucleus by a straight line that is fitted to the measured shifts of 27 sites. How well it ranks similar crystals hasn't been tested.", "Spin–orbit coupling is left out, which can move the gradients at and beside Ir and Sn. In our tests it moved some heavy elements' by next to nothing, and Bi's in Bi₂Se₃ by over half."], "values": {"sites": {"Sn": {"isomer_shift_mm_per_s": 1.51, "quadrupole_splitting_mm_per_s": 1.02, "Vzz_1e21_V_per_m2": -12.1, "asymmetry": 0.35, "Vzz_axis": "at 43° to its shortest bond (to Ir)"}}}, "structure": {"cell": {"a": 5.588, "b": 3.486, "c": 6.389, "beta": 90.96}, "sites": [["Ir", "1a", 0, 0, 0], ["Ir", "1a", 0.4911, 0, 0.0574], ["Ir", "1b", 0.0234, 0.5, 0.5506], ["Ir", "1b", 0.4975, 0.5, 0.4314], ["Sn", "1a", 0.6895, 0, 0.6869], ["Si", "1a", 0.1917, 0, 0.3397], ["Si", "1b", 0.2979, 0.5, 0.8519], ["Si", "1b", 0.8201, 0.5, 0.1938]], "relaxed_in": "r²SCAN", "starting_structure": "a calculated one from the Open Quantum Materials Database"}, "ground_state": {"method": "r²SCAN", "program": "dft", "energy_above_hull_meV_per_atom": 105, "magnetic_order": "none"}, "notes_on_the_results": {"notes": ["By Löwdin's projections, Sn's valence shell holds 1.36 s and 2.67 p electrons, of which the p orbital along the axis of Vzz holds 0.96 electrons, and the two across it 0.85 each on average. These counts move charge from anions to cations, so they compare only between sites with like neighbours, and to about 0.03 electron. In our tests an imbalance of under 0.2 electron followed the gradient poorly. In a few test crystals an s electron was worth about +3.6 mm/s of shift, and a p electron −0.4."]}, "run_times": {"this_property": ["r²SCAN single point with electric field gradients, 2 runs (8 atoms): 37 s (1,456 k-points) and 99 s (3,168 k-points) on 16 vCPUs (Intel Xeon).", "r²SCAN single point (8 atoms, 672 k-points): 19 s on 16 vCPUs (Intel Xeon).", "Together these used 41 vCPU-minutes."]}}